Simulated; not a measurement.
{"material": "amorphous SiO₂/largely crystalline HfO₂ with an oxide layer of 75% Ga and 25% Tl", "family": "dipole layers between amorphous silica and largely crystalline hafnia", "design": {"dopant": "Tl", "codopant": "Ga", "share": 75}, "added_cations_1e14_per_cm2": {"Ga": 5.44, "Tl": 1.81}, "method": "Learned potentials made this structure. NEP89 quenched the two films, and PET-MAD relaxed them, and then, with every mass set to 25 u, melted the middle of the stack at 5000 K, held it at 3200 K for 4.5 ps, cooled it to 1400 K in 9 ps and then to 100 K, and relaxed it. r²SCAN at 500 eV (PAW, Γ point, dipole correction) then relaxed it for up to 12 steps, towards 0.12 eV/Å. Atoms tagged 0 stayed where the potentials put them, and those tagged 2 moved as one body. The undoped stacks' and crystalline oxides' values were calculated beforehand in the DFT code, with the same PAW files. A threshold shift is the vacuum step of a blank, which is the same stack with a layer of HfO₂, less this stack's.", "check_against_measurements": "This method missed its check: for six elements, differences between mean shifts were 0.32 V off, where 0.25 was allowed and predicting no change gives 0.44. That supports a large change's direction, and not its size. The other quantities are unchecked. No measured shift was compared for Ga. No measured shift was compared for Tl.", "limits": "There is no silicon channel, gate metal or fixed charge, and the layer was put at the interface by hand. The potentials have no explicit long-range electrostatics. PET-MAD's energies favour large dipoles more than r²SCAN's do, so it probably exaggerates differences between layers. The slab's free faces can set its gap. The melt's height is fixed by an assumed volume for each oxide, which the added thickness mostly repeats.", "note": "This is one small glass. Its step scatters from glass to glass by 0.6 to 1.2 V, depending on the layer, so only the mean of many is a prediction. A state's shares are as the DFT code divides it among the atoms, and another division would give other shares.", "zero_of_the_shifts": "The blank only adds HfO₂ to HfO₂, which should shift nothing, yet its vacuum step lies 0.26 ± 0.05 V from that of the stack with no layer, for an unknown cause. So the zero of these shifts is unsure by about that much, and those from the blank were mostly more negative than the measured ones.", "threshold_shift_of_all_cells_V": {"mean": -0.435, "standard_error": 0.077, "cells": 125, "mean_from_the_stack_with_no_layer": -0.174}, "r2SCAN": {"vacuum_step_hafnia_less_silica_eV": -2.245, "slab_gap_eV": 3.733, "highest_filled_state_shares": {"O": 0.62, "Si": 0.01, "Hf": 0.02, "Ga": 0.01, "Tl": 0.33}, "lowest_empty_state_shares": {"O": 0.43, "Si": 0.0, "Hf": 0.52, "Ga": 0.04, "Tl": 0.01}, "threshold_shift_V": 1.155, "largest_force_left_eV_per_angstrom": 0.071, "dopants": {"Ga": {"effective_coordination_number": 3.99, "oxygen_bond_angstrom": 1.858, "share_of_its_oxygens_on_Si": 0.19, "share_of_its_oxygens_on_Hf": 0.76}, "Tl": {"effective_coordination_number": 5.01, "oxygen_bond_angstrom": 2.893, "share_of_its_oxygens_on_Si": 0.64, "share_of_its_oxygens_on_Hf": 0.36}}, "Si_O_Si_bridges": 45, "oxygens_on_one_Si": 6, "O_O_bonds": 0}, "structure_from_the_learned_potentials": {"cell_angstrom": [10.5, 10.5, 29.0], "elements": "O O O Si O O Si Si O O O O O O Si O O Si Si O O O Si O O Si Si Si Si O O O Si Si O O O O O O O O O Si O Si O O O O O O Si Si Si O Si O Si O Si O O Si O Si Si O O O O O O O Hf Hf O O O Hf O O O Hf O Hf Hf O O O O Hf O Hf O O Hf O Hf O Hf O O Hf O Hf O O O O O O Hf O O O O Hf Hf Hf O O O O O Hf O Hf O O O Hf Hf Hf O O Hf O Hf O O O O O Ga O Ga O O O Tl Ga O O O O Ga O O Ga Ga Tl", "tags": "010101000100110001111001111100000010100001110011001100111000000011110011212111122111122221111111211112222122122221112211222111121211211221221121111111111111111111", "positions_angstrom": [[1.491, 1.993, 8.91], [2.231, 4.077, 10.419], [9.067, 2.102, 5.404], [3.63, 0.891, 11.212], [9.126, 8.83, 7.562], [3.006, 5.77, 12.207], [10.117, 4.784, 8.286], [3.852, 3.66, 6.573], [1.049, 8.034, 7.629], [5.529, 8.089, 10.09], [8.272, 7.332, 5.562], [5.706, 0.946, 8.131], [7.579, 2.036, 9.928], [0.365, 10.129, 9.099], [5.2, 6.271, 7.188], [8.322, 10.027, 5.367], [3.523, 3.583, 8.133], [0.852, 0.894, 9.951], [2.151, 4.414, 12.001], [0.564, 4.554, 12.326], [9.441, 8.94, 12.232], [2.605, 4.09, 5.661], [10.39, 8.672, 8.565], [3.86, 2.136, 10.216], [9.178, 6.278, 11.782], [8.6, 2.034, 11.211], [6.023, 9.424, 10.829], [9.728, 4.787, 11.439], [1.323, 4.971, 6.036], [8.034, 4.657, 5.758], [4.728, 7.453, 6.182], [4.507, 6.543, 8.635], [7.152, 0.854, 8.882], [3.943, 8.838, 6.478], [2.952, 7.813, 10.448], [4.949, 4.838, 6.484], [10.079, 4.73, 9.863], [9.481, 3.463, 7.582], [6.614, 1.457, 5.686], [8.233, 0.871, 7.663], [0.058, 4.29, 5.296], [7.169, 10.051, 9.845], [2.681, 3.236, 12.95], [4.095, 7.93, 9.32], [1.112, 4.947, 7.664], [1.286, 8.006, 6.016], [10.104, 1.573, 10.74], [2.037, 0.498, 11.039], [4.82, 10.1, 6.051], [6.773, 6.34, 7.449], [8.68, 3.592, 11.742], [10.086, 7.794, 9.879], [9.26, 3.594, 5.965], [5.319, 1.043, 6.541], [2.75, 2.963, 9.378], [3.46, 8.17, 13.085], [3.557, 2.206, 13.849], [9.29, 6.03, 7.647], [9.034, 8.709, 5.937], [0.013, 8.662, 5.288], [8.076, 6.075, 6.565], [2.578, 8.879, 5.628], [1.52, 6.485, 5.539], [8.101, 0.973, 6.041], [6.568, 9.145, 12.32], [2.628, 7.346, 11.981], [10.043, 7.671, 11.508], [1.029, 7.462, 12.104], [3.565, 8.89, 8.057], [4.25, 2.17, 6.145], [8.23, 9.615, 14.867], [4.649, 10.267, 10.726], [6.801, 5.46, 23.006], [7.581, 4.169, 19.988], [4.089, 5.697, 23.105], [1.521, 7.904, 18.132], [1.106, 0.79, 17.053], [5.732, 0.278, 19.729], [10.069, 3.655, 15.459], [4.206, 1.794, 23.145], [8.113, 0.345, 23.147], [8.051, 9.981, 18.124], [4.422, 3.525, 20.125], [9.17, 8.744, 19.244], [4.606, 6.803, 15.604], [6.871, 7.387, 22.319], [1.307, 3.653, 21.536], [5.168, 7.41, 23.538], [10.387, 3.577, 23.125], [2.004, 6.163, 17.37], [2.163, 5.02, 15.011], [0.52, 1.366, 18.775], [6.027, 2.589, 18.558], [2.856, 0.113, 16.4], [8.123, 1.345, 20.68], [4.721, 9.762, 15.404], [9.464, 9.167, 22.941], [4.204, 4.418, 17.419], [3.642, 5.175, 19.333], [10.159, 8.392, 17.362], [7.52, 1.345, 18.698], [7.93, 8.145, 23.712], [8.216, 6.27, 21.174], [9.08, 5.196, 22.699], [5.596, 2.043, 21.712], [4.323, 1.701, 19.378], [2.62, 2.203, 22.063], [4.8, 5.484, 21.291], [9.239, 2.296, 18.108], [2.235, 5.109, 22.542], [2.884, 0.086, 23.305], [8.388, 9.1, 21.23], [6.291, 3.965, 21.557], [2.974, 9.325, 18.302], [3.306, 9.636, 20.992], [1.895, 4.276, 19.737], [10.163, 6.856, 23.185], [4.079, 9.023, 22.775], [4.407, 8.614, 19.48], [0.461, 5.388, 15.887], [4.537, 3.744, 23.62], [5.397, 0.104, 23.265], [7.924, 3.384, 22.604], [2.617, 1.309, 14.82], [0.182, 10.133, 19.605], [8.996, 5.481, 19.484], [9.978, 6.801, 15.006], [9.291, 1.888, 22.482], [5.654, 8.914, 17.87], [0.112, 0.439, 23.092], [5.081, 6.684, 18.852], [5.53, 2.927, 16.578], [6.733, 0.204, 21.639], [6.534, 9.776, 16.24], [7.288, 7.72, 16.176], [2.782, 7.437, 23.001], [1.593, 0.307, 21.572], [9.766, 5.058, 17.664], [1.199, 6.914, 21.793], [5.704, 8.858, 21.372], [0.19, 1.97, 20.955], [10.356, 5.13, 21.101], [0.741, 8.883, 21.908], [7.966, 7.101, 18.775], [8.842, 3.627, 16.793], [8.137, 1.135, 12.461], [8.123, 9.889, 12.984], [6.792, 1.217, 16.578], [4.695, 2.921, 14.749], [4.123, 1.192, 12.718], [0.058, 1.596, 14.19], [6.424, 7.17, 17.7], [2.774, 7.148, 19.915], [4.046, 1.449, 17.405], [7.14, 4.047, 16.429], [2.325, 1.298, 19.683], [3.678, 8.231, 14.886], [2.219, 8.705, 15.954], [0.123, 7.286, 19.688], [3.449, 5.525, 16.143], [9.104, 8.146, 15.792], [6.346, 6.511, 13.374]]}, "structure_after_r2SCAN": {"cell_angstrom": [10.5, 10.5, 29.0], "elements": "O O O Si O O Si Si O O O O O O Si O O Si Si O O O Si O O Si Si Si Si O O O Si Si O O O O O O O O O Si O Si O O O O O O Si Si Si O Si O Si O Si O O Si O Si Si O O O O O O O Hf Hf O O O Hf O O O Hf O Hf Hf O O O O Hf O Hf O O Hf O Hf O Hf O O Hf O Hf O O O O O O Hf O O O O Hf Hf Hf O O O O O Hf O Hf O O O Hf Hf Hf O O Hf O Hf O O O O O Ga O Ga O O O Tl Ga O O O O Ga O O Ga Ga Tl", "tags": "010101000100110001111001111100000010100001110011001100111000000011110011212111122111122221111111211112222122122221112211222111121211211221221121111111111111111111", "positions_angstrom": [[1.491, 1.993, 8.91], [2.118, 4.192, 10.299], [9.067, 2.102, 5.404], [3.555, 0.94, 11.194], [9.126, 8.83, 7.562], [2.907, 5.845, 12.128], [10.117, 4.784, 8.286], [3.852, 3.66, 6.573], [1.049, 8.034, 7.629], [5.441, 8.111, 10.134], [8.272, 7.332, 5.562], [5.706, 0.946, 8.131], [7.541, 2.094, 9.859], [0.33, 10.144, 9.1], [5.2, 6.271, 7.188], [8.322, 10.027, 5.367], [3.523, 3.583, 8.133], [0.802, 0.921, 9.938], [2.022, 4.52, 11.878], [0.457, 4.681, 12.268], [9.313, 9.024, 12.187], [2.605, 4.09, 5.661], [10.39, 8.672, 8.565], [3.784, 2.233, 10.269], [9.048, 6.365, 11.756], [8.544, 2.123, 11.141], [5.929, 9.477, 10.808], [9.61, 4.882, 11.404], [1.323, 4.971, 6.036], [8.034, 4.657, 5.758], [4.728, 7.453, 6.182], [4.507, 6.543, 8.635], [7.152, 0.854, 8.882], [3.943, 8.838, 6.478], [2.851, 7.842, 10.388], [4.949, 4.838, 6.484], [10.002, 4.778, 9.852], [9.481, 3.463, 7.582], [6.614, 1.457, 5.686], [8.233, 0.871, 7.663], [0.058, 4.29, 5.296], [7.129, 10.069, 9.868], [2.519, 3.288, 12.749], [4.042, 7.92, 9.307], [1.112, 4.947, 7.664], [1.286, 8.006, 6.016], [10.05, 1.632, 10.704], [1.972, 0.522, 11.034], [4.82, 10.1, 6.051], [6.773, 6.34, 7.449], [8.591, 3.667, 11.699], [10.052, 7.813, 9.877], [9.26, 3.594, 5.965], [5.319, 1.043, 6.541], [2.701, 3.016, 9.363], [3.388, 8.236, 13.002], [3.348, 2.306, 13.709], [9.29, 6.03, 7.647], [9.034, 8.709, 5.937], [0.013, 8.662, 5.288], [8.076, 6.075, 6.565], [2.578, 8.879, 5.628], [1.52, 6.485, 5.539], [8.101, 0.973, 6.041], [6.437, 9.228, 12.317], [2.518, 7.415, 11.925], [9.939, 7.745, 11.501], [0.928, 7.559, 12.111], [3.565, 8.89, 8.057], [4.25, 2.17, 6.145], [8.008, 9.95, 14.765], [4.58, 10.34, 10.666], [6.261, 5.78, 22.744], [7.044, 4.492, 19.732], [3.549, 6.017, 22.844], [1.079, 8.18, 17.995], [0.67, 1.036, 16.784], [5.207, 0.54, 19.47], [9.632, 3.968, 15.224], [3.666, 2.114, 22.883], [7.573, 0.666, 22.886], [7.594, 10.301, 17.861], [3.896, 3.847, 19.887], [8.643, 9.01, 18.989], [4.328, 7.081, 15.685], [6.331, 7.708, 22.058], [0.767, 3.973, 21.275], [4.628, 7.73, 23.277], [9.847, 3.898, 22.863], [1.586, 6.445, 17.213], [1.806, 5.331, 14.82], [0.039, 1.637, 18.489], [5.547, 2.876, 18.41], [2.465, 0.347, 16.239], [7.593, 1.668, 20.44], [4.392, 10.065, 15.23], [8.924, 9.488, 22.679], [3.745, 4.692, 17.252], [3.122, 5.518, 19.123], [9.735, 8.665, 17.173], [7.063, 1.669, 18.456], [7.39, 8.466, 23.45], [7.676, 6.59, 20.913], [8.54, 5.517, 22.438], [5.056, 2.364, 21.45], [3.814, 2.01, 19.181], [2.08, 2.524, 21.802], [4.26, 5.804, 21.029], [8.773, 2.612, 17.855], [1.695, 5.43, 22.281], [2.344, 0.406, 23.043], [7.848, 9.421, 20.969], [5.751, 4.286, 21.296], [2.506, 9.642, 18.102], [2.799, 10.004, 20.735], [1.376, 4.631, 19.506], [9.623, 7.177, 22.924], [3.539, 9.344, 22.513], [4.01, 8.988, 19.222], [0.068, 5.66, 15.672], [3.997, 4.065, 23.358], [4.857, 0.425, 23.004], [7.384, 3.704, 22.342], [2.306, 1.489, 14.628], [-0.343, 10.435, 19.348], [8.435, 5.804, 19.21], [9.58, 7.062, 14.8], [8.751, 2.209, 22.22], [5.232, 9.232, 17.606], [-0.428, 0.76, 22.831], [4.542, 7.042, 18.603], [5.105, 3.268, 16.444], [6.193, 0.524, 21.378], [6.229, 10.107, 16.032], [6.88, 8.032, 15.883], [2.242, 7.758, 22.739], [1.053, 0.628, 21.31], [9.36, 5.366, 17.448], [0.659, 7.235, 21.532], [5.164, 9.178, 21.11], [-0.346, 2.285, 20.685], [9.793, 5.422, 20.832], [0.201, 9.204, 21.646], [7.417, 7.402, 18.45], [8.406, 3.969, 16.561], [8.011, 1.242, 12.368], [7.999, 10.016, 12.888], [6.364, 1.568, 16.393], [4.405, 3.127, 14.595], [4.024, 1.227, 12.708], [-0.236, 1.826, 14.117], [5.799, 7.429, 17.275], [2.239, 7.484, 19.726], [3.589, 1.758, 17.214], [6.694, 4.438, 16.317], [1.799, 1.638, 19.423], [3.45, 8.498, 14.791], [1.91, 8.919, 15.745], [-0.407, 7.591, 19.49], [3.032, 5.837, 16.003], [8.718, 8.399, 15.614], [6.127, 6.672, 13.186]]}, "run_times": ["melt and quench of 2 cells with the learned potential PET-MAD, 64 runs (162 atoms): 3,101 to 7,456 s each on 4 vCPUs (AMD EPYC, Intel Xeon).", "r²SCAN relaxation, 126 runs (162 atoms): 112 to 1,014 s each on 16 vCPUs (AMD EPYC, Intel Xeon).", "HSE06 single point, 4 runs (162 atoms): 435 to 557 s each on 16 vCPUs (AMD EPYC)."]}